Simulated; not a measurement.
{"formula": "BaMg2O3", "space_group": "Immm", "property": "orbital make-up of the electronic states", "method": {"name": "r²SCAN, with Löwdin's projections of the states", "program": "our DFT code", "known_error": "In our tests on 61 crystals, our DFT code and VASP agreed within 0.05 eV on a centre and 1 point on a share nine times in ten, but another choice of orbitals often changes a share by 10 to 60% of itself, and typically moves a centre by 0.1 eV, or by 0.3 for an early metal's d and 0.7 for a metal's p."}, "notes": ["Our DFT code projects the states on free atoms' orbitals, made orthogonal by Löwdin's method, and our own script averages over energy, so counts and shares are approximate.", "A shell's centre is the mean energy of the middle 80% of its filled states, over all its element's atoms, and its marks are the means around their 10% and 90% points. Its count includes its share of the bonds, so a formally empty shell has one too.", "What a shell has below the lowest energy that is counted, as in the 2s bands of N, O and F, is left out, so its count can be short.", "Energies are from the valence-band top, and states are counted down to −12 eV, or −17 for Ba 5p. A shell may have gaps between its marks, so its centre is a mean and needn't be a level. Weight in a distant band can pull a mark far out, and the centre too.", "The shares of the highest filled and the lowest empty state are means over any states that are degenerate with them. Those within 0.3 eV can differ, since a flatter band nearby can outweigh that state.", "The rest of the states lies in shells that aren't named, such as most elements' outer s, or in no orbital, as between the atoms. Most metals' empty p shells aren't projected on, so their neighbours' counts and shares take in part of that weight.", "The empty d shell of Ba is projected on for the shares, and not for the counts.", "The d shell of Ba is wide enough to take in part of the neighbours' states, so its weight in the filled states can be too high.", "These states are calculated without spin–orbit coupling, which would split Ba 5p.", "The remaining notes are on the crystal's structure and ground state.", "The gap in r²SCAN is typically 20 to 30% too narrow, by our tests."], "structure": {"cell": {"a": 3.593, "b": 4.175, "c": 10.58}, "sites": [["Ba", "2a", 0, 0, 0], ["Mg", "4i", 0, 0, 0.3088], ["O", "2c", 0.5, 0.5, 0], ["O", "4j", 0.5, 0, 0.2163]], "relaxed_in": "r²SCAN", "starting_structure": "a calculated one from the Open Quantum Materials Database"}, "values": {"filled_shells": {"Ba 5p": {"electrons_per_atom": 5.9, "centre_eV": -10.97, "lower_mark_eV": -11.3, "upper_mark_eV": -10.0}, "O 2p": {"electrons_per_atom": 5.5, "centre_eV": -1.61, "lower_mark_eV": -3.3, "upper_mark_eV": -0.5}}, "shares_within_0.3_eV_of_the_valence_band_top_percent": {"O 2p": 95, "Ba 5d": 1, "the rest": 4}, "shares_within_0.3_eV_of_the_conduction_band_bottom_percent": {"Ba 5d": 89, "O 2p": 3, "the rest": 8}, "shares_of_the_highest_filled_state_percent": {"O 2p": 97, "the rest": 3}, "shares_of_the_lowest_empty_state_percent": {"Ba 5d": 93, "the rest": 7}}, "ground_state": {"method": "r²SCAN", "program": "our DFT code", "energy_above_hull_meV_per_atom": 46, "magnetic_order": "none"}, "notes_on_the_results": {"notes": ["The highest energy at which Ba 5p holds most of the states is −10.25 eV, and the next band begins 6.10 eV above that."]}, "run_times": {"this_property": ["Our DFT code, r²SCAN single point with density of states, 2 runs (6 atoms, 8×8×8 k-mesh, 16×16×16 k-mesh for the density of states): 6 s each on 16 vCPUs (AMD EPYC).", "Of these, the runs added for the analysis of the shells used 96 vCPU-seconds.", "Of these, the runs added for the analysis of the band edges used 96 vCPU-seconds."]}}